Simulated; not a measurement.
{"formula": "BaCa2Pt2", "space_group": "I4/mmm", "property": "optical response and colour of a metal", "method": {"name": "r²SCAN", "program": "dft", "known_error": "In our tests on 21 metals, its reflectance near 633 nm missed the measured one by 4 percentage points in the median, but by 19 to 28 in copper, TiN and AuAl₂, and in an earlier test by 38 in VN."}, "notes": ["The spectrum is that of independent particles, without local fields or spin–orbit coupling. The free electrons' damping isn't calculated, but taken as 0.1 eV. The transitions between bands are smeared by 0.1 eV, and their lifetimes, which would smooth peaks and dips, are left out.", "A reflectance is a flat surface's at normal incidence, and the colour is that of its mirror reflection in daylight. They and ε are means over polarisations. The film is free-standing and has that mean ε, and the sunlight is AM1.5G. The sphere is far smaller than the wavelength, and a value for a range is a mean over photon energy. The dip is the lowest clear local minimum from 390 to 750 nm, and its place is only rough.", "The lowest plasmon is taken as the first energy at which ε₁ rises through zero with an ε₂ under 2, or under 5 if that zero is sharp. The strongest peak of energy loss can lie far higher."], "structure": {"cell": {"a": 4.705, "c": 12.598}, "sites": [["Ba", "2a", 0, 0, 0], ["Ca", "4d", 0, 0.5, 0.25], ["Pt", "4e", 0, 0, 0.3939]], "relaxed_in": "r²SCAN", "starting_structure": "a calculated one from the Open Quantum Materials Database"}, "values": {"unscreened_plasma_energy_of_free_electrons_eV": 2.65, "least_unscreened_plasma_energy_over_polarisations_eV": 2.4, "polarisation_of_plasmon_and_onset": "along c", "lowest_plasmon_eV": 6.57, "interband_onset_eV": null, "reflectance_percent": {"450 nm": 31, "550 nm": 41, "633 nm": 41, "650 nm": 42}, "permittivity_at_633_nm": {"ε1": 0.11, "ε2": 9.6}, "dip_in_reflectance": {"wavelength_nm": 510, "reflectance_percent": 30}, "interband_ε2": {"0.5 eV": 42, "0.75 eV": 30, "1 eV": 31, "1.25 eV": 20, "1.5 eV": 13, "2 eV": 10, "3 eV": 7.3, "5 eV": 4.8}, "colour_CIELAB": {"L*": 69, "a*": 4, "b*": 10, "C*": 11}, "sunlight_absorbed_by_an_opaque_piece_percent": 52, "daylight_through_a_10_nm_film_percent": 46, "width_of_hyperbolic_range_eV": 0.0, "absorption_of_a_small_sphere_in_water_um2_per_um3": {"400 to 700 nm": 21, "700 to 1350 nm": 8.8}, "mean_interband_ε2_from_800_to_2500_nm": 26}, "ground_state": {"method": "r²SCAN", "program": "dft", "energy_above_hull_meV_per_atom": 63, "magnetic_order": "none"}, "notes_on_the_results": {"notes": ["The free electrons' plasma energy is 2.65 eV (2.4 across c and 3.1 along c). The plasmon is given for light polarised along c, where the crystal conducts best. That polarisation's ε₁ first rises through zero at 1.98 eV, but with an ε₂ of 12 that is too damped to count as a plasmon. The lowest zero that is sharp, or has little loss, is the plasmon at 6.57 eV. By axis, the lowest plasmons are: none under 8 eV (a zero at 0.54 eV is too damped) across c and 6.57 eV (a zero at 1.98 eV is too damped) along c.", "Up to 8 eV, the mean ε₂ of the transitions between bands has a local peak of 10 at 3.3 eV. For light polarised along c, the ε₂ of the transitions between bands is already over 1 at 0.3 eV, the lowest energy that is looked at, so no onset is given. A clear window, in which it stays under 1 just above the plasmon, is looked for only where the plasmon lies under 5 eV.", "At 633 nm, by axis, ε is 0.33 + 8.7i across c and −0.34 + 11i along c. Depending on the polarisation, it reflects 39% across c and 45% along c, a contrast of 6 points.", "Between 0.5 and 5 eV, a small sphere of it in water absorbs with its most prominent peak at 4.56 eV, where its cross-section for each volume is 96 μm² per μm³ and ε is −2.4 + 2.7i for the polarisation that absorbs most. The sphere's plasmon needs ε₁ near −3.5 and a small ε₂.", "From 2.32 eV to 3.07 eV, ε₁ is negative for one polarisation and positive for another, and that is the widest of several such stretches. But to count as hyperbolic it has to be larger in size than ε₂ in both, and no such range is 0.05 eV wide. Within that stretch it comes nearest at 2.60 eV, where ε is 4.0 + 4.1i across c and −4.2 + 10i along c."]}, "run_times": {"this_property": ["r²SCAN single point with independent-particle optics (5 atoms, 512 k-points, 98 bands, k·p interpolation between the k-points): 88 s on 4 vCPUs (Intel Xeon)."]}}